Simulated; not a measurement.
{"formula": "LiInTe2", "space_group": "I-42d", "property": "relaxed structure and ground state", "method": {"name": "RPBE", "program": "dft", "in_general": "The crystal is relaxed with density functional theory in a plane-wave PAW code, using RPBE, a GGA functional, with spin. DFT starts from a learned potential's guess (PET-MAD or PET-OMat) where that lies near the starting structure, and from the starting structure too where the guess goes far. A few collinear magnetic orders are tried wherever a moment survives, and the relaxation keeps the starting symmetry unless such an order lowers it. All this is at 0 K, for perfectly ordered crystals, without zero-point energy, spin–orbit coupling, a Hubbard U or long-range dispersion forces.", "caveats": ["Spin–orbit coupling, which is left out, may narrow this gap. In our tests on 257 tellurides, pooled over methods from PBE and r²SCAN to hybrids and G₀W₀, it took 0.2 eV off the gap in the median, and up to 0.6."]}, "structure": {"cell": {"a": 6.642, "c": 12.97}, "sites": [["Li", "4a", 0, 0, 0], ["In", "4b", 0, 0, 0.5], ["Te", "8d", 0.2463, 0.25, 0.125]], "relaxed_in": "RPBE", "starting_structure": "a calculated one from the Materials Project", "before_relaxation": {"space_group": "I-42d", "cell": {"a": 6.487, "c": 12.648}, "sites": [["Li", "4a", 0, 0, 0], ["In", "4b", 0, 0, 0.5], ["Te", "8d", 0.2435, 0.25, 0.125]]}}, "values": {"volume_Å3_per_atom": 35.76, "density_g_per_cm3": 4.38, "formation_energy_eV_per_atom": -0.659, "band_gap_eV": 1.39, "least_direct_gap_eV": 1.39, "magnetic_order": "none"}, "notes_on_the_results": {"notes": ["Relaxed LiInTe₂: space group I-42d, 8 atoms in the primitive cell, 35.76 Å³ per atom, 4.38 g/cm³", "Neighbours: Li has 4 Te at 2.84 Å [LiTe₄ tetrahedron]. In has 4 Te at 2.87 Å [InTe₄ tetrahedron]. Te has 2 Li at 2.84 Å and 2 In at 2.87 Å.", "Formation energy: −0.659 eV per atom, from bcc Li (space group Im-3m), tetragonal In (space group I4/mmm) and trigonal Te (space group P3_121).", "Magnetism: no moments survive from a start with parallel spins.", "Band gap (RPBE): 1.39 eV, direct, at Γ. Spin–orbit coupling, which is left out, may narrow this gap. In our tests on 257 tellurides, pooled over methods from PBE and r²SCAN to hybrids and G₀W₀, it took 0.2 eV off the gap in the median, and up to 0.6."]}, "run_times": {"this_calculation": ["RPBE single point (8 atoms, 32 k-points, spin-polarised): 7 s on 4 vCPUs (AMD EPYC).", "RPBE relaxation, 3 runs (8 atoms): from 7 s (32 k-points, 6 steps) to 10 s (147 k-points, 2 steps) on 4 vCPUs (AMD EPYC), summing to 24 s.", "RPBE single point with band energies, 2 runs (8 atoms, 32 k-points): 7 s (bands at 3 k-points) and 14 s (bands at 39 k-points) on 4 vCPUs (AMD EPYC).", "Together these used 3.5 vCPU-minutes."]}}